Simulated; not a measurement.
{"formula": "HPO3", "space_group": "P2_1/c", "property": "spin–orbit splittings at the band edges", "method": {"name": "r²SCAN with spin–orbit coupling", "program": "dft", "known_error": "In our tests on 11 semiconductors with no atom heavier than tellurium, r²SCAN's split-off energies were typically 5% under the measured ones (in Carrier and Wei, arXiv:cond-mat/0403409), while its gaps are usually too narrow, and its spin splittings have had only one test against measurement (Sakano et al., arXiv:1205.3005)."}, "notes": ["The bands, and so the gap, were made self-consistent with spin–orbit coupling, with no atom moved.", "The crystal has an inversion, which with time reversal keeps every level twofold, so no band's spins are split.", "Coordinates of k are in the reciprocal axes of the conventional cell.", "The remaining notes are on the crystal's structure and ground state.", "The gap in r²SCAN+rVV10 is typically 20 to 30% too narrow, by our tests."], "values": {"r²SCAN_gap_without_the_coupling_eV": 6.28, "r²SCAN_gap_with_the_coupling_eV": 6.28, "valence_top_at": "near k = (0.2, 0.37, −0.01)", "conduction_bottom_at": "Γ", "valence_spin_splitting_meV": 0, "valence_spin_splitting_coefficient_α_eV_Å": 0, "conduction_spin_splitting_meV": 0, "conduction_spin_splitting_coefficient_α_eV_Å": 0}, "structure": {"cell": {"a": 6.178, "b": 7.126, "c": 5.143, "beta": 103.78}, "sites": [["H", "4e", 0.1141, 0.0792, 0.2937], ["P", "4e", 0.2605, 0.7001, 0.9335], ["O", "4e", 0.0621, 0.6783, 0.3934], ["O", "4e", 0.2394, 0.0128, 0.4315], ["O", "4e", 0.4121, 0.7434, 0.2284]], "relaxed_in": "r²SCAN+rVV10", "starting_structure": "a calculated one from the Alexandria database"}, "ground_state": {"method": "r²SCAN+rVV10", "program": "dft", "energy_above_hull_meV_per_atom": 71, "magnetic_order": "none"}, "notes_on_the_results": {"notes": ["Without the coupling, neither edge is a threefold level that lies clear of the other bands, so no split-off energy is given.", "The remaining notes are on the crystal's structure and ground state.", "The crystal lies 71 meV per atom above another structure of this formula, one from our own calculations in space group Pbcm."]}, "run_times": {"this_property": ["r²SCAN single point (20 atoms, 40 k-points): 11 s on 4 vCPUs (Intel Xeon).", "r²SCAN single point (20 atoms, 168 k-points): 8 s on 16 vCPUs (Intel Xeon).", "r²SCAN single point with band energies (20 atoms, 40 k-points, bands at 96 k-points): 11 s on 16 vCPUs (Intel Xeon).", "r²SCAN single point with band energies (20 atoms, 40 k-points, bands at 20 k-points): 17 s on 4 vCPUs (Intel Xeon).", "r²SCAN+SOC single point with band energies (20 atoms, 40 k-points, with a search for the band edges over many further k-points): 18 s on 16 vCPUs (Intel Xeon).", "Together these used 12 vCPU-minutes."]}}